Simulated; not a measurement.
{"formula": "Ca3Mg4Rh4", "space_group": "Immm", "property": "orbital make-up of the electronic states", "method": {"name": "r²SCAN, with Löwdin's projections of the states", "program": "our DFT code", "known_error": "In our tests on 61 crystals, our DFT code and VASP agreed within 0.05 eV on a centre and 1 point on a share nine times in ten, but another choice of orbitals often changes a share by 10 to 60% of itself, and typically moves a centre by 0.1 eV, or by 0.3 for an early metal's d and 0.7 for a metal's p."}, "notes": ["Our DFT code projects the states on free atoms' orbitals, made orthogonal by Löwdin's method, and our own script averages over energy, so counts and shares are approximate.", "A shell's centre is the mean energy of the middle 80% of its filled states, over all its element's atoms, and its marks are the means around their 10% and 90% points. Its count includes its share of the bonds, so a formally empty shell has one too.", "Energies are from the Fermi level, and states are counted down to −12 eV. A shell may have gaps between its marks, so its centre is a mean and needn't be a level. Weight in a distant band can pull a mark far out, and the centre too.", "Densities of states are of both spins, and are converged to about 5%, except beside narrow peaks and in dips. Those at the Fermi level are averaged over about 0.1 eV, so beside a steep edge they take in its tail.", "The empty d shell of Ca is projected on for the shares, and not for the counts.", "The d shell of Ca is wide enough to take in part of the neighbours' states, so its weight at the Fermi level can be too high."], "caution": "Some of these results are doubtful; see the notes after them.", "structure": {"cell": {"a": 4.359, "b": 7.198, "c": 14.32}, "sites": [["Ca", "2a", 0, 0, 0], ["Ca", "4j", 0.5, 0, 0.3834], ["Mg", "8l", 0, 0.3008, 0.3265], ["Rh", "4h", 0, 0.1761, 0.5], ["Rh", "4i", 0, 0, 0.2171]], "relaxed_in": "r²SCAN", "starting_structure": "a calculated one from the Alexandria database"}, "values": {"filled_shells": {"Rh 4d": {"electrons_per_atom": 9.0, "centre_eV": -1.68, "lower_mark_eV": -2.7, "upper_mark_eV": -0.7}}, "states_at_the_fermi_level_per_eV_per_atom": 0.42, "mean_states_per_eV_per_atom_in_ranges_from_the_fermi_level": {"−1.5 to 0 eV": 1.2, "−0.3 to 0 eV": 0.41, "0 to 0.3 eV": 0.33, "0 to 1.5 eV": 0.41}, "shares_at_the_fermi_level_percent": {"Rh 4d": 38, "Ca 3d": 15, "the rest": 47}, "states_at_the_fermi_level_per_eV_per_atom_of_its_element": {"Ca 3d": 0.23, "Rh 4d": 0.43}}, "ground_state": {"method": "r²SCAN", "program": "our DFT code", "energy_above_hull_meV_per_atom": 92, "magnetic_order": "none"}, "notes_on_the_results": {"notes": ["Within 1.5 eV of the Fermi level the density of states, per eV and atom and averaged over about 0.1 eV, is highest (2.22) at −1.25 eV. It stays above half of that from −2.78 to −0.98 eV, which reaches beyond those 1.5 eV. Within 1.5 eV of the Fermi level it is lowest (0.30) at +0.20 eV.", "The rest of the states lies in shells that aren't named, such as most elements' outer s, or in no orbital, as between the atoms. At the Fermi level it is so large that the named shells are a poor description. Most metals' empty p shells aren't projected on, so their neighbours' counts and shares take in part of that weight."]}, "run_times": {"this_property": ["Our DFT code, r²SCAN single point with density of states, 2 runs (11 atoms, 9×9×9 k-mesh, 16×16×16 k-mesh for the density of states): 66 to 70 s each on 16 vCPUs (Intel Xeon).", "Of these, the runs added for the analysis of the shells (methods run: r²SCAN) used 18 vCPU-minutes.", "Of these, the runs added for the analysis of the Fermi level (methods run: r²SCAN) used 19 vCPU-minutes.", "A calculation may also rest on runs that weren't added for it."]}}